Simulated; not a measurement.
{"formula": "Sr4IrO6", "space_group": "R-3c", "property": "orbital make-up of the electronic states", "method": {"name": "r²SCAN, with Löwdin's projections of the states", "program": "our DFT code", "known_error": "In our tests on 61 crystals, our DFT code and VASP agreed within 0.05 eV on a centre and 1 point on a share nine times in ten, but another choice of orbitals often changes a share by 10 to 60% of itself, and typically moves a centre by 0.1 eV, or by 0.3 for an early metal's d and 0.7 for a metal's p."}, "notes": ["Our DFT code projects the states on free atoms' orbitals, made orthogonal by Löwdin's method, and our own script averages over energy, so counts and shares are approximate.", "A shell's centre is the mean energy of the middle 80% of its filled states, over all its element's atoms, and its marks are the means around their 10% and 90% points. Its count includes its share of the bonds, so a formally empty shell has one too.", "What a shell has below the lowest energy that is counted, as in the 2s bands of N, O and F, is left out, so its count can be short.", "Energies are from the valence-band top, and states are counted down to −12 eV. A shell may have gaps between its marks, so its centre is a mean and needn't be a level. Weight in a distant band can pull a mark far out, and the centre too.", "The shares of the highest filled and the lowest empty state are means over any states that are degenerate with them. Those within 0.3 eV can differ, since a flatter band nearby can outweigh that state.", "The rest of the states lies in shells that aren't named, such as most elements' outer s, or in no orbital, as between the atoms. Most metals' empty p shells aren't projected on, so their neighbours' counts and shares take in part of that weight.", "The empty d shell of Sr is projected on for the shares, and not for the counts.", "The d shell of Sr is wide enough to take in part of the neighbours' states, so its weight in the filled states can be too high.", "These states are calculated without spin–orbit coupling, which would split Ir 5d, and could mix or swap the make-up of the band edges.", "The remaining notes are on the crystal's structure and ground state.", "The ground state's two gaps alone don't show whether spin–orbit coupling has inverted the bands.", "The magnetic orders were compared without spin–orbit coupling, which is strong on Ir, and can change which is lowest.", "r²SCAN can choose the wrong magnetic order, or give one to a crystal that really has none."], "caution": "The crystal's structure or ground state is in some doubt; see the notes after the results.", "structure": {"cell": {"a": 9.759, "c": 11.85}, "sites": [["Sr", "6a", 0, 0, 0.25], ["Sr", "18e", 0.3659, 0, 0.25], ["Ir", "6b", 0, 0, 0], ["O", "36f", 0.0269, 0.1846, 0.4008]], "relaxed_in": "r²SCAN", "starting_structure": "a measured one from the Crystallography Open Database"}, "values": {"filled_shells": {"Ir 5d": {"electrons_per_atom": 6.8, "centre_eV": -3.56, "lower_mark_eV": -5.8, "upper_mark_eV": -0.3}, "O 2p": {"electrons_per_atom": 5.2, "centre_eV": -3.3, "lower_mark_eV": -5.5, "upper_mark_eV": -1.7}}, "shares_within_0.3_eV_of_the_valence_band_top_percent": {"Ir 5d": 54, "O 2p": 39, "Sr 4d": 5, "the rest": 2}, "shares_within_0.3_eV_of_the_conduction_band_bottom_percent": {"Ir 5d": 59, "O 2p": 34, "Sr 4d": 5, "the rest": 2}, "shares_of_the_highest_filled_state_percent": {"Ir 5d": 52, "O 2p": 44, "Sr 4d": 2, "the rest": 3}, "shares_of_the_lowest_empty_state_percent": {"Ir 5d": 60, "O 2p": 30, "Sr 4d": 8, "the rest": 2}, "other_spins_edge_below_the_valence_band_top_eV": 0.22, "other_spins_edge_above_the_conduction_band_bottom_eV": 2.57, "top_and_bottom_have_opposite_spins": false}, "ground_state": {"method": "r²SCAN", "program": "our DFT code", "energy_above_hull_meV_per_atom": 0, "magnetic_order": "ferromagnetic", "kind_of_order_is_decided_in_this_method": false}, "notes_on_the_results": {"notes": ["The remaining notes are on the crystal's structure and ground state.", "The magnetic order is undecided, since the lowest states are too close to rank with confidence.", "A distortion to a lower symmetry strains the crystal by up to 0.9% and shifts atoms by up to 0.04 Å, which is averaged out in the structure that is given.", "Without a U, the gap in r²SCAN of a compound with moments on an open d shell can be several times too narrow."]}, "run_times": {"this_property": ["Our DFT code, r²SCAN single point with density of states, 2 runs (22 atoms, 5×5×5 k-mesh, 8×8×8 k-mesh for the density of states, spin-polarised): 96 s to 2.2 min each on 16 vCPUs.", "Of these, the runs added for the analysis of the shells used 26 vCPU-minutes.", "Of these, the runs added for the analysis of the band edges used 35 vCPU-minutes."]}}